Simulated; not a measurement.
{"formula": "Cu2InTe3", "space_group": "Cc", "property": "plasma frequency and Fermi velocity", "method": {"name": "r²SCAN+rVV10", "program": "The DFT code and BoltzTraP2 26.3.1", "known_error": "In our tests on 28 metals, its plasma frequencies missed the measured ones by 13% in the median and were mostly too high, most of all in the magnets Fe and FeSn, at 1.7 and 2.6 times the measured."}, "notes": ["BoltzTraP2 interpolated the bands from 1241 irreducible k-points. The sums over the Fermi surface are at 300 K, without spin–orbit coupling. The plasma frequency is Drude's, unscreened. All electrons are taken to have one mean free path λ, which isn't calculated. Correlations that make electrons heavier are left out."], "structure": {"cell": {"a": 7.455, "b": 12.856, "c": 7.387, "beta": 109.31}, "sites": [["Cu", "4a", 0, 0.0818, 0], ["Cu", "4a", 0.01, 0.2466, 0.5007], ["In", "4a", 0.0138, 0.41, 0.014], ["Te", "4a", 0.3637, 0.0957, 0.1101], ["Te", "4a", 0.3695, 0.2663, 0.6372], ["Te", "4a", 0.4096, 0.4168, 0.1373]], "relaxed_in": "r²SCAN+rVV10", "starting_structure": "a calculated one from the Alexandria database"}, "values": {"plasma_frequency_eV": 2.95, "rms_fermi_velocity_1e5_m_per_s": 4.79, "resistivity_times_mean_free_path_1e-16_ohm_m2": 29.0, "lowest_plasma_frequency_eV": 2.69, "highest_plasma_frequency_eV": 3.29, "resistivity_times_mean_free_path_along_best_axis_1e-16_ohm_m2": 23.1, "resistivity_times_mean_free_path_along_worst_axis_1e-16_ohm_m2": 34.7}, "ground_state": {"method": "r²SCAN+rVV10", "program": "dft", "energy_above_hull_meV_per_atom": 2, "magnetic_order": "none"}, "notes_on_the_results": {"notes": ["The plasma frequency is 3.29 eV at 20° from c, 2.83 at 20° from the normal to the bc plane and 2.69 along b, with a root mean square of 2.95. On their own k-mesh, these sums have 0.40 states per eV and atom at the Fermi level.", "The resistivity times λ is 23.1 × 10⁻¹⁶ Ω m² at 15° from [10−1], 31.9 at 14° from [101] and 34.7 along b, with a harmonic mean of 29.0."]}, "run_times": {"this_property": ["r²SCAN+rVV10 single point with band energies, 8 runs (12 atoms, 135 k-points): from 21 s (bands at 77 k-points) to 83 s (bands at 320 k-points) on 16 vCPUs (AMD EPYC), summing to 7.9 min.", "BoltzTraP2, band interpolation and Boltzmann transport, 4 runs (12 atoms, 5 bands): from 3 s (77 irreducible k-points) to 10 s (1,241 irreducible k-points) on 4 vCPUs (AMD EPYC), summing to 22 s.", "Together these used 2.1 vCPU-hours."]}}